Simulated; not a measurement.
{"formula": "BaAl(BO3)F2", "space_group": "P-62c", "property": "lattice thermal conductivity", "of": {"temperature_K": 300}, "method": {"name": "the phonons' Boltzmann equation with three-phonon, four-phonon and isotope scattering, and wave-like tunnelling between branches, on forces from r²SCAN", "program": "The DFT code, phono3py 4.13 and FourPhonon 1.3, with our own scripts for the force constants", "known_error": "In our test of r²SCAN near 300 K on 44 crystals that are bonded in three dimensions, it lay typically 13% above single crystals' measured values and 50% above polycrystals', and one in ten was off by a factor of 2."}, "notes": ["The conductivity is a mean over directions, for the perfect lattice as it is at 0 K, whether or not that survives to this temperature.", "The force constants were fitted to the forces in 84 randomly displaced supercells, with Born charges found by perturbation theory with r²SCAN.", "The strongest bonds set the cubic forces' share, which says little of a loosely held atom.", "The carriers' medians are weighted by the heat that each mode carries, and that of the free path needn't be the product of the other two. These medians follow whichever modes still carry the heat, so more scattering can raise them.", "Branches are counted from the lowest at each wavevector.", "The phonons' mesh has 405 wavevectors, and a listed mode's share of the heat is that of all its equivalent wavevectors together. The modes nearest Γ also stand for the longer waves that the mesh misses, so their shares, and those of the lowest frequencies, depend on the mesh.", "Tunnelling between branches is in the conductivity, and is left out of the shares of the heat and of the medians.", "The grains' walls are taken to scatter every phonon. The values by axis within one grain have the bulk crystal's tunnelling.", "Wavevectors q are in the reciprocal axes of the conventional cell.", "The remaining notes are on the crystal's structure and ground state.", "The gap in r²SCAN is typically 20 to 30% too narrow, by our tests."], "structure": {"cell": {"a": 4.887, "c": 9.373}, "sites": [["Ba", "2a", 0, 0, 0], ["Al", "2c", "1/3", "2/3", 0.25], ["B", "2d", "2/3", "1/3", 0.25], ["O", "6h", 0.3829, 0.0555, 0.25], ["F", "4f", "1/3", "2/3", 0.0538]], "relaxed_in": "r²SCAN", "starting_structure": "a measured one from the Crystallography Open Database"}, "values": {"conductivity_W_per_m_K": 3.1, "conductivity_by_axis_W_per_m_K": {"a": 3.2, "b": 3.2, "c": 2.8}, "isotopically_pure_conductivity_W_per_m_K": 3.1, "conductivity_in_100_nm_grains_W_per_m_K": 2.5, "conductivity_by_axis_within_one_100_nm_grain_W_per_m_K": {"a": 2.7, "b": 2.7, "c": 2.1}, "frequency_below_which_heat_is_carried_in_100_nm_grains_cm-1": {"50%": 80, "90%": 404}, "percent_of_heat_by_the_lowest_three_branches_in_100_nm_grains": 46, "lattice_thermal_diffusivity_mm2_per_s": 1.3, "isochoric_heat_capacity_MJ_per_m3_K": 2.37, "heat_carriers": {"median_free_path_nm": 14, "median_speed_km_per_s": 2.6, "median_lifetime_ps": 6.0, "percent_of_heat_capacity_that_carries_half_the_heat": 1.4}, "frequency_below_which_heat_is_carried_cm-1": {"50%": 67, "90%": 363}, "percent_of_heat_by_frequency_cm-1": {"0 to 50": 30, "50 to 100": 41, "100 to 150": 7, "150 to 200": 2, "200 to 250": 0, "250 to 300": 2, "300 to 350": 7, "350 to 400": 3, "400 to 450": 2, "450 to 500": 3, "over 500": 3}, "percent_of_heat_by_branch": {"1": 18, "2": 19, "3": 16, "4": 3, "5": 12, "6": 7, "7 to 48": 24}, "modes_that_carry_the_most_heat": [{"branch": 3, "at": "q = (1/9, 0, 1/5)", "equivalent_wavevectors": 12, "frequency_cm-1": 60, "speed_km_per_s": 4.8, "lifetime_ps": 7.0, "percent_of_heat": 5.5}, {"branch": 3, "at": "q = (1/9, 0, 0)", "equivalent_wavevectors": 6, "frequency_cm-1": 50, "speed_km_per_s": 5.3, "lifetime_ps": 7.6, "percent_of_heat": 4.5}, {"branch": 2, "at": "q = (1/9, 0, 0)", "equivalent_wavevectors": 6, "frequency_cm-1": 27, "speed_km_per_s": 3.0, "lifetime_ps": 23, "percent_of_heat": 4.3}, {"branch": 2, "at": "q = (1/9, 0, 1/5)", "equivalent_wavevectors": 12, "frequency_cm-1": 34, "speed_km_per_s": 2.9, "lifetime_ps": 14, "percent_of_heat": 4.2}, {"branch": 1, "at": "q = (1/9, 0, 1/5)", "equivalent_wavevectors": 12, "frequency_cm-1": 33, "speed_km_per_s": 2.6, "lifetime_ps": 16, "percent_of_heat": 4.0}, {"branch": 1, "at": "q = (1/9, 0, 0)", "equivalent_wavevectors": 6, "frequency_cm-1": 26, "speed_km_per_s": 3.0, "lifetime_ps": 20, "percent_of_heat": 3.8}, {"branch": 3, "at": "q = (0, 0, 1/5)", "equivalent_wavevectors": 2, "frequency_cm-1": 33, "speed_km_per_s": 4.6, "lifetime_ps": 30, "percent_of_heat": 3.8}, {"branch": 5, "at": "q = (1/9, 0, 2/5)", "equivalent_wavevectors": 12, "frequency_cm-1": 79, "speed_km_per_s": 3.9, "lifetime_ps": 6.1, "percent_of_heat": 2.5}], "heat_capacity_weighted_anharmonic_linewidth_percent_of_frequency": 2.1, "cubic_forces_at_classical_thermal_displacements_percent_of_harmonic": 14, "four_phonon_percent_of_heat_carrying_phonons_scattering": 13, "tunnelling_percent_of_conductivity": 7}, "ground_state": {"method": "r²SCAN", "program": "dft", "energy_above_hull_meV_per_atom": 0, "magnetic_order": "none"}, "notes_on_the_results": {"notes": ["The conductivity would be 18% higher without four-phonon scattering, and unchanged in the relaxation-time approximation.", "Our own correction for the longest sound waves, which phono3py's mesh samples poorly, gives 13% of the conductivity.", "Tunnelling isn't calculated again for the mean values without four-phonon scattering, with one isotope of each element and in grains, but is held at 0.21 W/(m K).", "By the fitted force constants, the lowest optical mode at Γ is 80 cm⁻¹, moving the atoms mostly perpendicular to c, with 96% of its kinetic energy on Ba; and the lowest mode of the waves that double the cell, at A, is 53 cm⁻¹, moving the atoms mostly perpendicular to c, with 64% of its kinetic energy on Ba, 14% on O and 12% on F.", "A separate calculation of its harmonic spectrum, by frozen waves, found no imaginary mode at its own wavevectors.", "The remaining notes are on the crystal's structure and ground state.", "The crystal's relaxation began in space group P-6 with 16 atoms in the primitive cell, and ended within 0.03 Å of the higher symmetry of space group P-62c."]}, "run_times": {"this_property": ["Drawing of randomly displaced supercells: 2 s on 4 vCPUs (Intel Xeon).", "r²SCAN single point, 72 runs: from 7 s (80 atoms, 4 k-points) to 17 s (80 atoms, 2×2×2 k-mesh) on 16 vCPUs (AMD EPYC), summing to 13 min.", "r²SCAN single point, 16 runs (48 atoms): from 14 s (6 k-points) to 24 s (2×2×2 k-mesh) on 4 vCPUs (AMD EPYC), summing to 4.9 min.", "r²SCAN DFPT permittivity and Born charges with their ground state (16 atoms, 75 k-points, further k-points of its own for the field's response): 13 s on 16 vCPUs (AMD EPYC).", "phono3py and FourPhonon, phonon Boltzmann transport with three-phonon scattering and randomly sampled four-phonon processes, after a fit of force constants to given forces (16 atoms, 405 three-phonon q-points): 2.3 min on 16 vCPUs (Intel Xeon).", "Together these used 4.4 vCPU-hours."]}}